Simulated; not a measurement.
{"formula": "Mo2Se3S", "space_group": "P3m1", "property": "second-order optical susceptibility", "method": {"name": "r²SCAN perturbation theory to third order, for the electrons at low frequency with the ions held, on the structure from r²SCAN+rVV10", "program": "The DFT code, with our own scripts for the figures over directions", "known_error": "In our tests on CdTe, ZnGeP₂, GaAs and ZnO, whose gaps in r²SCAN are under 1.5 eV, the largest entries were 1.2, 1.2, 1.35 and 3.2 times those measured with infrared light (ZnO's by Zu et al., arXiv:2304.14532), and a smaller entry was far rougher."}, "notes": ["The response has local fields but no excitons, and keeps r²SCAN's own gap, which is about 1.1 eV on its k-mesh, though a mesh can miss the band edges.", "d is half of χ⁽²⁾, in Voigt's notation with x along a and z along c. Symmetry, and Kleinman's at low frequency, gives the entries that aren't listed, and all change sign in the inverted crystal.", "A powder's d is Kurtz and Perry's root mean square over orientations, which ignores phase matching. The largest d is a size, without its sign."], "caution": "The crystal's structure or ground state is in some doubt; see the notes after the results.", "structure": {"cell": {"a": 3.271, "c": 12.923}, "sites": [["Mo", "1a", 0, 0, 0], ["Mo", "1b", "1/3", "2/3", 0.4902], ["Se", "1a", 0, 0, 0.361], ["Se", "1a", 0, 0, 0.6193], ["Se", "1b", "1/3", "2/3", 0.8699], ["S", "1b", "1/3", "2/3", 0.117]], "relaxed_in": "r²SCAN+rVV10", "starting_structure": "a calculated one from the Open Quantum Materials Database"}, "values": {"powder_d_pm_per_V": 11.5, "largest_d_with_pump_and_harmonic_polarised_alike_pm_per_V": 24.7, "light_polarised_for_that_d": "along c", "d_pm_per_V": {"d33": -24.7, "d22": -5.17, "d31": -1.34}, "refractive_indices_for_light_polarised": {"across c": 3.971, "along c": 2.561}, "miller_ratio_pm_per_V": 0.007}, "ground_state": {"method": "r²SCAN+rVV10", "program": "dft", "energy_above_hull_meV_per_atom": 7, "magnetic_order": "none"}, "notes_on_the_results": {"notes": ["Miller's ratio is the powder's d over the cube of the mean linear susceptibility. The run bounds its own numerical error at 0.11 pm/V in an entry of d.", "The remaining notes are on the crystal's structure and ground state.", "At its size, the gap in r²SCAN+rVV10 is typically 20 to 40% too narrow, by our tests, and can be under half the real one."]}, "run_times": {"this_property": ["r²SCAN DFPT Raman tensors and χ⁽²⁾ with their ground state (6 atoms, 98 k-points, 363-point k-mesh for the density and further k-points of its own for the field's response): 84 s on 16 vCPUs (AMD EPYC)."]}}